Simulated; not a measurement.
{"formula": "CuNb3Se6", "space_group": "P6_3/mcm", "property": "electric field gradients and quadrupole couplings", "method": {"name": "r²SCAN", "program": "dft", "known_error": "In our tests on 74 crystals, 83 quadrupole couplings of various elements lay typically 10% from the measured ones, and within 25% four times in five, though small ones can be far off."}, "notes": ["The gradients are for atoms at rest. Vzz is the tensor's principal value of largest size. A coupling is the size of eQVzz/h, for the isotope's tabulated quadrupole moment Q (Stone, IAEA, INDC(NDS)-0833, 2021). A site's number counts its element's sites in the structure's order."], "caution": "Some of these results are doubtful; see the notes after them.", "structure": {"cell": {"a": 6.073, "c": 12.822}, "sites": [["Cu", "2b", 0, 0, 0], ["Nb", "2a", 0, 0, 0.25], ["Nb", "4c", "1/3", "2/3", 0.25], ["Se", "12k", 0.3376, 0, 0.1213]], "relaxed_in": "r²SCAN", "starting_structure": "a guess, made by putting other elements into another crystal's structure, and relaxing or resizing it with learned potentials"}, "values": {"sites": {"Cu": {"Vzz_1e21_V_per_m2": 0.54, "asymmetry": 0.0, "Vzz_axis": "along c", "isotope": "63Cu", "quadrupole_coupling_size_MHz": 2.88, "highest_NQR_line_MHz": 1.44}, "Nb1": {"Vzz_1e21_V_per_m2": -3.05, "asymmetry": 0.0, "isotope": "93Nb", "quadrupole_coupling_size_MHz": 23.6, "highest_NQR_line_MHz": 3.93}, "Nb2": {"Vzz_1e21_V_per_m2": -4.34, "asymmetry": 0.0, "isotope": "93Nb", "quadrupole_coupling_size_MHz": 33.6, "highest_NQR_line_MHz": 5.6}, "Se": {"Vzz_1e21_V_per_m2": 7.09, "asymmetry": 0.81}}}, "ground_state": {"method": "r²SCAN", "program": "dft", "energy_above_hull_meV_per_atom": 24, "magnetic_order": "none"}, "notes_on_the_results": {"notes": ["At Cu, a coarser mesh of k-points changes the gradient by 11%.", "By Löwdin's projections, Cu's d orbitals hold 9.75 electrons, and dxy + dx²−y² − (dxz + dyz)/2 − dz² is +0.04, with z along the axis of Vzz. These counts move charge from anions to cations, so they compare only between sites with like neighbours, and to about 0.03 electron. A positive imbalance makes Vzz more positive, but uneven p orbitals, which aren't counted, often outweigh it.", "At Nb1, Nb2 and Se, a coarser mesh of k-points may change the gradient by up to a quarter, or by 0.04 × 10²¹ V/m² where it is small.", "Where the asymmetry is near 1, Vzz's sign and axis say little."]}, "run_times": {"this_property": ["r²SCAN single point with electric field gradients, 2 runs (20 atoms): 27 s (256 k-points) and 37 s (605 k-points) on 16 vCPUs (Intel Xeon).", "r²SCAN single point (20 atoms, 256 k-points): 21 s on 16 vCPUs (AMD EPYC).", "Together these used 23 vCPU-minutes."]}}